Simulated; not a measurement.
{"formula": "Sn2O(SO4)", "space_group": "P-42_1c", "property": "lattice thermal conductivity", "of": {"temperature_K": 300}, "method": {"name": "the phonons' Boltzmann equation with three-phonon, four-phonon and isotope scattering, and wave-like tunnelling between branches, on forces from r²SCAN", "program": "The DFT code, phono3py 4.13 and FourPhonon 1.3, with our own scripts for the force constants", "known_error": "In our tests near 300 K, some in PBEsol, crystals that were too anharmonic for this method or had imaginary modes came out at 0.3 to 4 times the measured value."}, "notes": ["The crystal is taken as perfectly ordered, and any mixing of its elements on one kind of site, as in a solid solution, would usually lower the conductivity, and greatly if their masses differ widely.", "An element's sites are numbered in the order in which the structure lists them.", "Wavevectors q are in the reciprocal axes of the conventional cell.", "The values leave out spin–orbit coupling.", "The remaining notes are on the crystal's structure and ground state.", "The gap in r²SCAN is typically 20 to 30% too narrow, by our tests."], "caution": "Some of these results are doubtful; see the notes after them.", "structure": {"cell": {"a": 10.979, "c": 8.974}, "sites": [["Sn", "8e", 0.005, 0.1618, 0.1337], ["Sn", "8e", 0.0154, 0.2896, 0.757], ["S", "8e", 0.2072, 0.7925, 0.5078], ["O", "8e", 0.0169, 0.1266, 0.8881], ["O", "8e", 0.102, 0.8322, 0.5989], ["O", "8e", 0.1521, 0.321, 0.438], ["O", "8e", 0.1583, 0.7151, 0.0055], ["O", "8e", 0.1653, 0.1871, 0.65]], "relaxed_in": "r²SCAN", "starting_structure": "a calculated one from the Materials Project"}, "values": {"conductivity_W_per_m_K": null}, "ground_state": {"method": "r²SCAN", "program": "dft", "energy_above_hull_meV_per_atom": 164, "magnetic_order": "none"}, "notes_on_the_results": {"notes": ["The conductivity isn't settled, since the calculation gives its phonons a mean width of 8.7% of their frequencies, which is too wide for the method, whose limit is 8%. That width may be the method's error, since the crystal has stiff bonds, with phonons up to 1159 cm⁻¹, and where such bonds swing, as in a molecular ion, this method can overstate four-phonon scattering. Without four-phonon scattering, whose calculated rates are unsure once they are so high, the mean width would be 4.5%. The fitted force constants give no imaginary phonon.", "The solution itself came to 0.59 W/(m K), as a mean over directions. That and the figures below may be far off, and count as no values. In our tests, crystals that were too anharmonic mostly came out at 0.4 to 0.9 times their measured conductivities, but CuI at 4 times. The force constants were fitted to the forces in 36 randomly displaced supercells, with Born charges found by perturbation theory with r²SCAN.", "By direction, the solution came to 0.54 W/(m K) in the plane of a and b, and 0.69 along c.", "The heat capacity is 1.78 MJ/(m³ K). In displacements as large as classical thermal motion's, the cubic forces are 13% of the harmonic ones. The strongest bonds set that figure, which says little of a loosely held atom. Over all the modes, most of which carry little heat, the phonons' widths are on average 8.7% of their frequencies, and would be 4.5% without four-phonon scattering. Four-phonon collisions make 35% of the scattering of those that carry the heat.", "Half of the heat is carried by phonons below 27 cm⁻¹, and nine tenths below 67, in a spectrum that reaches 1159 and whose widest gap runs from 623 to 958. Half is carried by free paths of over 8.4 nm, in modes that hold 0.54% of the heat capacity. Half is carried by phonons that are faster than 1.5 km/s, and half by those that live longer than 5.5 ps. These medians follow whichever modes still carry the heat, so more scattering can raise them.", "By frequency, in steps of 20 cm⁻¹ from zero, the shares of the heat are 30, 53, 5, 2, 2, 1, 1 and 1%, with 5% above 160. By branch, counted from the lowest at each wavevector, the first 6 carry 27, 25, 15, 6, 11 and 1%, and the other 186 together 16%.", "These are the 8 modes with the largest shares of the heat on this mesh of 45 wavevectors, each with its number of equivalent wavevectors, its frequency, speed and lifetime, and their joint share: branch 3 at q = (0, 0, 1/5), ×2, 27 cm⁻¹, 3.5 km/s, 9.4 ps, 10.8%; branch 1 at q = (1/3, 0, 0), ×4, 17 cm⁻¹, 1.6 km/s, 12 ps, 9.3%; branch 5 at q = (1/3, 0, 1/5), ×8, 38 cm⁻¹, 2.0 km/s, 4.1 ps, 8.0%; branch 2 at q = (1/3, 0, 1/5), ×8, 21 cm⁻¹, 1.5 km/s, 6.7 ps, 7.4%; branch 2 at q = (1/3, 0, 0), ×4, 20 cm⁻¹, 1.8 km/s, 7.6 ps, 7.3%; branch 1 at q = (1/3, 0, 1/5), ×8, 19 cm⁻¹, 1.4 km/s, 6.2 ps, 6.0%; branch 1 at q = (0, 0, 1/5), ×2, 15 cm⁻¹, 1.9 km/s, 12 ps, 3.7%; branch 2 at q = (0, 0, 1/5), ×2, 15 cm⁻¹, 1.9 km/s, 12 ps, 3.7%. The modes nearest Γ also stand for the longer waves that the mesh misses, so their shares, and those of the lowest frequencies, depend on the mesh. The four-phonon rates are sampled at random, so the lifetime and share of a mode that is scattered mostly that way can be far off.", "It would be 25% higher without four-phonon scattering, 1% higher with one isotope of each element, and the same by relaxation times. Tunnelling between modes gives 59% of it, or 0.35 W/(m K), which is left out of the shares of the heat above. Our own correction for the longest sound waves, which phono3py's mesh samples poorly, gives 10% of the conductivity. In grains of 100 nm, whose walls scatter every phonon, it is 0.56 W/(m K), or 95% as much. That includes 0.35 W/(m K) of tunnelling, which was calculated again with the walls' scattering added to the modes' widths. Of the heat in those grains, tunnelling aside, half is carried below 27 cm⁻¹ and nine tenths below 81, and the lowest three branches carry 64%. With tunnelling, the conductivity within such a grain is 0.52 W/(m K) along a, 0.52 along b and 0.65 along c. Tunnelling isn't calculated again for the mean values without four-phonon scattering and with one isotope of each element, but is held at 0.35 W/(m K).", "By the fitted force constants, the lowest optical mode at Γ is 23 cm⁻¹, moving the atoms mostly perpendicular to c, with 64% of its kinetic energy on Sn (52% on Sn2 and 12% on Sn1), 24% on O and 12% on S; and the lowest mode of the waves that double the cell, at X, is 24 cm⁻¹, moving the atoms mostly perpendicular to c, with 70% of its kinetic energy on Sn (40% on Sn2 and 30% on Sn1) and 21% on O. Under 40 cm⁻¹ the fit can be off by tens of cm⁻¹, and can hide a weak instability. A mode can be low because its atoms are heavy, so these shares needn't show which atom is held most loosely.", "At 300 K its phonons are strongly damped. Heat then also shifts their frequencies, which is left out, and can change the value by a third or more. The widths and the four-phonon share may be too high, and the conductivity too low, since the crystal has stiff bonds, with phonons up to 1159 cm⁻¹, and where such bonds swing, as in a molecular ion, this method can overstate four-phonon scattering.", "A separate calculation of its harmonic spectrum, by frozen waves, found no imaginary mode at its own wavevectors.", "The remaining notes are on the crystal's structure and ground state.", "Learned potentials relaxed some other structures of this formula and put them higher, and DFT didn't calculate them, so one may still be lower."]}, "run_times": {"this_property": ["Drawing of randomly displaced supercells: 7 s on 4 vCPUs (Intel Xeon).", "r²SCAN single point, 40 runs: from 22 s (192 atoms, 1 k-point) to 3.1 min (320 atoms, 2 k-points) on 16 vCPUs, summing to 52 min.", "r²SCAN DFPT permittivity and Born charges with their ground state (64 atoms, 3×3×3 k-mesh, further k-points of its own for the field's response): 64 s on 16 vCPUs (Intel Xeon).", "phono3py and FourPhonon, phonon Boltzmann transport with three-phonon scattering and randomly sampled four-phonon processes, after a fit of force constants to given forces (64 atoms, 45 three-phonon q-points): 11 min on 16 vCPUs (AMD EPYC).", "Together these used 17 vCPU-hours."]}}